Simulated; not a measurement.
{"formula": "LuCoSi", "space_group": "Pnma", "property": "electric field gradients and quadrupole couplings", "method": {"name": "r²SCAN", "program": "dft", "known_error": "In our tests on 74 crystals, none a known magnet or with a U, 83 quadrupole couplings lay typically 10% from the measured ones, but small ones can be far off, and in four salts with nearly degenerate d orbitals Fe's Mössbauer splittings were mostly 1.6 to 3 times too large."}, "notes": ["The gradients are for atoms at rest. Vzz is the tensor's principal value of largest size. A coupling is the size of eQVzz/h, for the isotope's tabulated quadrupole moment Q (Stone, IAEA, INDC(NDS)-0833, 2021).", "Spin–orbit coupling is left out, which can move the gradients at and beside Lu. In our tests it moved some heavy elements' by next to nothing, and Bi's in Bi₂Se₃ by over half.", "The gradients are those of the magnetic state, whose order, uneven filling of the orbitals or slight distortion can give a site a gradient or an asymmetry that the structure's symmetry forbids. Where it makes a site's atoms differ, the largest is given. An NQR line leaves out the hyperfine field of that order, which would split it.", "The remaining notes are on the crystal's structure and ground state.", "r²SCAN can give a metal moments that are too large, or that the real one lacks, and can choose the wrong order."], "caution": "Some of these results are doubtful; see the notes after them.", "values": {"sites": {"Lu": {"Vzz_1e21_V_per_m2": -8.17, "asymmetry": 0.87, "isotope": "175Lu", "quadrupole_coupling_size_MHz": 689, "highest_NQR_line_MHz": 136}, "Co": {"Vzz_1e21_V_per_m2": 4.76, "asymmetry": 0.94, "Vzz_axis": "at 16° to its shortest bond (to Si)", "isotope": "59Co", "quadrupole_coupling_size_MHz": 48.3, "highest_NQR_line_MHz": 9.36}, "Si": {"Vzz_1e21_V_per_m2": 1.44, "asymmetry": 0.93}}}, "structure": {"cell": {"a": 6.66, "b": 4.096, "c": 6.905}, "sites": [["Lu", "4c", 0.0131, 0.25, 0.1946], ["Co", "4c", 0.3445, 0.25, 0.9337], ["Si", "4c", 0.1992, 0.25, 0.603]], "relaxed_in": "r²SCAN", "starting_structure": "a calculated one from the Materials Project"}, "ground_state": {"method": "r²SCAN", "program": "dft", "energy_above_hull_meV_per_atom": 0, "magnetic_order": "antiferromagnetic"}, "notes_on_the_results": {"notes": ["By Löwdin's projections, Co's d orbitals hold 7.92 electrons, and dxy + dx²−y² − (dxz + dyz)/2 − dz² is +0.11, with z along the axis of Vzz. These counts move charge from anions to cations, so they compare only between sites with like neighbours, and to about 0.03 electron. A positive imbalance makes Vzz more positive, but uneven p orbitals, which aren't counted, often outweigh it.", "At Lu and Si, a coarser mesh of k-points may change the gradient by up to a quarter, or by 0.04 × 10²¹ V/m² where it is small.", "Where the asymmetry is near 1, Vzz's sign and axis say little."]}, "run_times": {"this_property": ["r²SCAN single point with electric field gradients, 2 runs (12 atoms, spin-polarised): 1.7 min (504 k-points) and 2.7 min (980 k-points) on 16 vCPUs (AMD EPYC).", "r²SCAN single point (12 atoms, 504 k-points, spin-polarised): 2.0 min on 16 vCPUs (AMD EPYC).", "Together these used 1.7 vCPU-hours."]}}